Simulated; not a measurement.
{"formula": "NaTl2InCl4", "space_group": "P2/m", "property": "spin–orbit splittings at the band edges", "method": {"name": "r²SCAN with spin–orbit coupling", "program": "dft", "known_error": "In our tests on 11 semiconductors with no atom heavier than tellurium, r²SCAN's split-off energies were typically 5% under the measured ones (in Carrier and Wei, arXiv:cond-mat/0403409), while its gaps are usually too narrow, and its spin splittings have had only one test against measurement (Sakano et al., arXiv:1205.3005)."}, "notes": ["The bands, and so the gap, were made self-consistent with spin–orbit coupling, with no atom moved.", "The crystal has an inversion, which with time reversal keeps every level twofold, so no band's spins are split.", "Coordinates of k are in the reciprocal axes of the conventional cell.", "The remaining notes are on the crystal's structure and ground state.", "Without spin–orbit coupling, the gap in r²SCAN+rVV10 of a halide of Tl or Pb is typically about 10% too narrow.", "With spin–orbit coupling a gap in r²SCAN+rVV10 is usually too narrow, so it needn't be nearer the real one than the gap without."], "values": {"r²SCAN_gap_without_the_coupling_eV": 1.62, "r²SCAN_gap_with_the_coupling_eV": 1.45, "valence_top_at": "Γ", "conduction_bottom_at": "zone-boundary point k = (0.5, 0.5, −0.5)", "valence_spin_splitting_meV": 0, "valence_spin_splitting_coefficient_α_eV_Å": 0, "conduction_spin_splitting_meV": 0, "conduction_spin_splitting_coefficient_α_eV_Å": 0}, "structure": {"cell": {"a": 7.559, "b": 4.283, "c": 7.656, "beta": 108.43}, "sites": [["Na", "1a", 0, 0, 0], ["Tl", "1e", 0.5, 0.5, 0], ["Tl", "1g", 0.5, 0, 0.5], ["In", "1f", 0, 0.5, 0.5], ["Cl", "2m", 0.2305, 0, 0.7651], ["Cl", "2n", 0.2228, 0.5, 0.2248]], "relaxed_in": "r²SCAN+rVV10", "starting_structure": "a calculated one from the Alexandria database"}, "ground_state": {"method": "r²SCAN+rVV10", "program": "dft", "energy_above_hull_meV_per_atom": 76, "magnetic_order": "none"}, "notes_on_the_results": {"notes": ["Without the coupling, neither edge is a threefold level that lies clear of the other bands, so no split-off energy is given."]}, "run_times": {"this_property": ["r²SCAN single point, 2 runs (8 atoms): 5 s (48 k-points) and 8 s (168 k-points) on 4 vCPUs (Intel Xeon).", "r²SCAN single point with band energies, 3 runs (8 atoms, 48 k-points): from 12 s (bands at 109 k-points) to 14 s (bands at 19 k-points) on 4 vCPUs (Intel Xeon), summing to 40 s.", "r²SCAN+SOC single point with band energies (8 atoms, 48 k-points, with a search for the band edges over many further k-points): 11 s on 16 vCPUs (Intel Xeon).", "Together these used 6.5 vCPU-minutes."]}}